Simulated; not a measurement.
{"formula": "Ac2(CN2)Se2", "space_group": "C2/m", "property": "band gap", "method": {"name": "HSE06, without phonons or spin–orbit coupling, but for the values that name the coupling", "program": "dft", "known_error": "In our tests on 150 semiconductors to which it gave 1 to 4 eV, HSE06 missed the measured gap by 0.3 eV on average, and was up to about 1 eV too narrow in ionic ones."}, "notes": ["HSE06's band edges were sought on its k-mesh, at points where the ground state's bands lie at or near their edges, and where its own levels pointed to a narrower gap. So a place that symmetry doesn't fix is usually taken from those bands, and is only rough.", "The change that spin–orbit coupling makes to the gap is from HSE06 made self-consistent with it.", "Coordinates of k are in the reciprocal axes of the conventional cell."], "structure": {"cell": {"a": 9.997, "b": 4.615, "c": 7.244, "beta": 97.08}, "sites": [["Ac", "4i", 0.3223, 0, 0.2384], ["C", "2a", 0, 0, 0], ["N", "4i", 0.1125, 0, 0.9475], ["Se", "4i", 0.3679, 0, 0.6707]], "relaxed_in": "r²SCAN", "starting_structure": "a calculated one from the Alexandria database"}, "values": {"band_gap_eV": 3.71, "gap_type": "indirect", "valence_top_at": "near k = (0, 0.3, 0.5)", "conduction_bottom_at": "near k = (0.79, 0.25, 0.19)", "least_direct_gap_eV": 3.88, "least_direct_gap_at": "near k = (1, 0.16, 0)", "band_gap_with_spin_orbit_eV": 3.68, "least_direct_gap_with_spin_orbit_eV": 3.83}, "ground_state": {"method": "r²SCAN", "program": "dft", "energy_above_hull_meV_per_atom": 0, "band_gap_eV": 3.17, "band_gap_with_spin_orbit_eV": 3.16, "magnetic_order": "none"}, "run_times": {"this_property": ["HSE06 single point with band energies, 2 runs (7 atoms, 30 k-points): 15 s (bands at 8 k-points) and 19 s (bands at 3 k-points) on 16 vCPUs (Intel Xeon).", "HSE06+SOC single point with band energies (7 atoms, 30 k-points, bands at 3 k-points): 8.6 min on 32 vCPUs (Intel Xeon).", "Together these used 4.8 vCPU-hours."]}}